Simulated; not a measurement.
{"formula": "Y4Cu2S", "space_group": "C2/m", "property": "Bader charges", "method": {"name": "r²SCAN, with Bader's analysis of the density", "program": "our DFT code", "known_error": "In our tests on over 100 crystals, our DFT code's and VASP's mean charges of an element differed by 0.01 e in the median, and by about 0.3 e at most, in perchlorates, where our DFT code's match a calculation with all the electrons."}, "notes": ["A Bader charge is not an oxidation state: in a salt it's usually smaller, and in an alloy it also counts how the atoms share the space.", "Our own script averages the atoms' charges, and gives any maximum of the density on a bond between two like atoms of a non-metal or metalloid to those atoms.", "Electrons between the atoms, as in an electride, count as an atom's unless the density has a maximum there."], "caution": "The crystal's structure or ground state is in some doubt; see the notes after the results.", "structure": {"cell": {"a": 12.991, "b": 3.818, "c": 8.271, "beta": 125.98}, "sites": [["Y", "4i", 0.0936, 0, 0.3971], ["Y", "4i", 0.3294, 0, 0.9229], ["Cu", "4i", 0.3878, 0, 0.3271], ["S", "2a", 0, 0, 0]], "relaxed_in": "r²SCAN", "starting_structure": "a calculated one from the Alexandria database"}, "values": {"mean_charges_e": {"Y": 1.36, "Cu": -1.82, "S": -1.79}, "mean_basin_volumes_Å3": {"Y": 20.0, "Cu": 29.6, "S": 26.7}}, "ground_state": {"method": "r²SCAN", "program": "our DFT code", "energy_above_hull_meV_per_atom": 39, "magnetic_order": "antiferromagnetic"}, "notes_on_the_results": {"notes": ["The remaining notes are on the crystal's structure and ground state.", "Only some starts reach its moments, and DFT often gives such a metal moments that the real one lacks, so this one's may not be real."]}, "run_times": {"this_property": ["Our DFT code, r²SCAN single point with Bader charges (14 atoms, 324 k-points, spin-polarised): 74 s on 16 vCPUs (AMD EPYC)."]}}